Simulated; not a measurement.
{"formula": "Li2Mn5O10", "space_group": "P-1", "property": "refractive index and optical absorption", "method": {"name": "r²SCAN+U by independent particles, moved to HSE06's gap, without excitons, local fields, phonons or spin–orbit coupling", "program": "dft", "known_error": "We have no test on magnets, and in our tests on 54 other crystals with direct gaps over 1.2 eV, it missed the refractive index measured below the gap by 3% on average."}, "notes": ["In a magnet one shift for all transitions is crude, and those within an ion's own shell, which colour many such crystals, are missing.", "The onsets share the error of HSE06's gap. In our tests on 44 magnetic insulators of 3d metals, HSE06 missed the measured gap, mostly an edge of absorption, by 0.7 eV on average, and was usually too wide.", "The remaining notes are on the crystal's structure and ground state.", "In our tests on oxides, the gap in r²SCAN with a U missed measured ones by 0.5 eV on average, and was about as often too wide as too narrow.", "r²SCAN+U can choose the wrong magnetic order, or give one to a crystal that really has none."], "caution": "The crystal's structure or ground state is in some doubt; see the notes after the results.", "structure": {"cell": {"a": 4.933, "b": 5.333, "c": 7.524, "alpha": 110.22, "beta": 100.44, "gamma": 101.8}, "sites": [["Li", "2i", 0.4553, 0.7347, 0.5925], ["Mn", "1a", 0, 0, 0], ["Mn", "2i", 0.1007, 0.2062, 0.6839], ["Mn", "2i", 0.3063, 0.6055, 0.1099], ["O", "2i", 0.0498, 0.5686, 0.8583], ["O", "2i", 0.1157, 0.8484, 0.5556], ["O", "2i", 0.2275, 0.9384, 0.2316], ["O", "2i", 0.3399, 0.2459, 0.9406], ["O", "2i", 0.457, 0.3931, 0.6677]], "relaxed_in": "r²SCAN+U (U = 1.7 eV on Mn)", "starting_structure": "a calculated one from the Alexandria database"}, "values": {"refractive_index_at_long_wavelengths": 2.51, "electronic_permittivity": 6.35, "refractive_index_at_589_nm": 3.7, "refractive_index_at_589_nm_by_polarisation": {"at 35° from c": 2.54, "at 39° from b": 3.06, "at 39° from a": 5.48}, "birefringence_at_long_wavelengths": 0.428, "birefringence_at_589_nm": 2.935, "abbe_number": null, "onset_of_direct_absorption_at_1_per_μm_eV": 2.06, "onset_above_band_gap_eV": 0.09, "onset_of_direct_absorption_at_10_per_μm_eV": 2.12, "direct_absorption_at_589_nm_per_μm": 7.2, "efficiency_of_an_ideal_solar_cell_0.5_μm_thick_by_direct_absorption_percent": 20.3}, "ground_state": {"method": "r²SCAN+U", "program": "dft", "energy_above_hull_meV_per_atom": 50, "magnetic_order": "antiferromagnetic"}, "notes_on_the_results": {"notes": ["Every transition is moved up by 0.84 eV, which makes the least direct gap 2.06 eV, as in HSE06. The band gap in HSE06 is 1.97 eV, and without phonons nothing is absorbed between the two.", "The transition across r²SCAN+U's least direct gap is weak: its Kane energy 2|p|²/m is 0.41 eV, as a mean over polarisations. The first transition at that point whose mean Kane energy is 1 eV or more lies 2.39 eV higher. But absorption is strong just above that gap, so the transition across the least direct gap doesn't describe the edge.", "Some polarisation reaches 1 per μm at 2.06 eV, and at 2.27 eV all of them do, a spread of 0.21 eV. The first polarisation lies at 47° from a and the last at 32° from c, 82° apart.", "Up to 9 eV, the mean ε₂, smoothed by 0.1 eV, has peaks of 7.4 at 2.2 eV, 4.0 at 2.9 eV, 7.5 at 5.0 eV and 5.6 at 6.9 eV.", "Light of 589 nm lies above the direct gap, so the index there is the real part of a complex one, which we haven't tested and which can change fast with the wavelength. The mean index doesn't rise from 656 nm to 486, where it is 2.97 and 2.46, so it has no Abbe number.", "The mean indices, the absorption, its onsets and the efficiency are from n and k averaged over the three principal polarisations, whose permittivities are the eigenvalues of the complex tensor. The electronic permittivity is the mean of those eigenvalues in the static limit, and so needn't be the mean index squared. At 589 nm the three polarisations have indices of 2.54, 3.08 and 5.47, and coefficients 4πk/λ of 0.15, 1.4 and 20 per μm. The principal polarisations aren't all linear here, so their indices differ from those of linear ones, which give the birefringence. The onsets that are given for single polarisations are for linear ones, which needn't be these. Where the polarisations differ much, a real film or powder can be far from their mean, depending on its grains' size and orientation.", "Sunlight (AM1.5G) offers 15.2 mA/cm² above the band gap of 1.97 eV, of which a film 500 nm thick on a mirror, with no reflection at its front, absorbs 13.2 by direct transitions. With only the radiative loss of a perfect absorber with that gap, a film's efficiency would be 20.3%.", "The remaining notes are on the crystal's structure and ground state.", "Learned potentials relaxed some other structures of this formula and put them higher, and DFT didn't calculate them, so one may still be lower."]}, "run_times": {"this_property": ["HSE06 single point with band energies (34 atoms, 24 k-points, bands at 8 k-points, spin-polarised): 67 s on 16 vCPUs (Intel Xeon 6975P-C).", "r²SCAN+U single point with independent-particle optics, 2 runs (34 atoms, 120 k-points, spin-polarised): 77 s (1 k-point for the optics, 92 empty bands) and 70 min (134 empty bands, k·p interpolation between the k-points) on 16 vCPUs.", "Together these used 19 vCPU-hours."]}}